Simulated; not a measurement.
{"formula": "YThPd2", "space_group": "Amm2", "property": "relaxed structure and formation energy", "method": {"name": "r²SCAN", "program": "our DFT code", "known_error": "On alloys and other crystals with few anions or none in our tests, it missed measured formation enthalpies by 0.05 eV per atom and volumes by 1.5% on average. Its competing phases and elements may have used any of our builds. Put on one zero, their energies agreed within 0.13 meV per atom in nine of ten, but about one magnetic run in fifty ended in another state."}, "notes": ["A learned potential took the relaxation's first steps, and DFT finished it. No distortion of lower symmetry was looked for, except any that an order of spins or orbitals brings, so the crystal may be unstable against one.", "The values with spin–orbit coupling rest on a further run, with no atom moved. All the others leave it out. In our tests on ThN and ThTe, the coupling raised the formation energy by 0.01 eV per atom in our DFT code, but by 0.06 and 0.03 in VASP.", "The hull is built from a list of measured and predicted phases of these elements, in the same method. Most of those were relaxed by a learned potential and then loosely by DFT, which in a few left the potential's cell as it was.", "In our tests the cohesive energies of 22 transition metals missed by 0.4 eV per atom on average, and a compound carries its elements' errors in proportion.", "In our tests the cohesive energies of Th to Cm missed by up to 1 eV per atom.", "The states at the Fermi level are averaged over about 0.1 eV.", "A label such as Pd1 counts that element's sites, in the structure's order.", "The formation energy is relative to hcp Y (ferromagnetic in r²SCAN, unlike the real metal; the moments lower that metal by about 40 meV per Y atom), fcc Th and fcc Pd (ferromagnetic in r²SCAN, unlike the real metal; the moments lower that metal by about 10 meV per Pd atom).", "Our list of phases has no other structure of this formula, so none was compared.", "Thorium has no stable isotope, so this crystal is radioactive."], "structure": {"cell": {"a": 4.557, "b": 3.79, "c": 10.853}, "sites": [["Y", "2a", 0, 0, 0], ["Th", "2b", 0.5, 0, 0.2733], ["Pd", "2a", 0, 0, 0.7266], ["Pd", "2b", 0.5, 0, 0.5494]], "relaxed_in": "r²SCAN", "before_relaxation": {"source": "a calculated one from the Alexandria database", "space_group": "Amm2", "cell": {"a": 4.633, "b": 3.789, "c": 10.812}, "sites": [["Y", "2a", 0, 0, 0], ["Th", "2b", 0.5, 0, 0.2745], ["Pd", "2a", 0, 0, 0.7261], ["Pd", "2b", 0.5, 0, 0.5501]]}}, "values": {"formation_energy_eV_per_atom": -0.86, "energy_above_hull_meV_per_atom": 0, "cohesive_energy_eV_per_atom": 5.43, "band_gap_eV": 0.0, "states_at_fermi_level_per_eV_per_atom": 0.88, "unenhanced_sommerfeld_coefficient_mJ_per_K2_per_mol_of_atoms": 2.08, "density_g_per_cm3": 9.46, "volume_Å3_per_atom": 23.43, "magnetic_order": "none", "formation_energy_with_spin_orbit_eV_per_atom": -0.871, "band_gap_with_spin_orbit_eV": 0.0, "states_at_fermi_level_with_spin_orbit_per_eV_per_atom": 0.86, "dimensions_of_bonding": 3, "is_polar": true, "nearest_neighbours_Å": {"Y–Pd": 2.97, "Pd–Pd": 2.98, "Th–Pd": 3.0}, "neighbours": {"Y": "7 Pd (1 at 2.97, 4 at 3.01 and 2 at 3.10 Å), 6 Th (2 at 3.74 and 4 at 3.85 Å) and 2 Y at 3.79 Å", "Th": "7 Pd (1 at 3.00, 4 at 3.01 and 2 at 3.08 Å), 6 Y (2 at 3.74 and 4 at 3.85 Å) and 2 Th at 3.79 Å", "Pd1": "3 Y (1 at 2.97 and 2 at 3.10 Å), 2 Pd at 2.98 Å and 4 Th at 3.01 Å", "Pd2": "2 Pd at 2.98 Å, 3 Th (1 at 3.00 and 2 at 3.08 Å) and 4 Y at 3.01 Å"}, "lowest_mixture_of_other_formulas": [{"formula": "Y3ThPd4", "space_group": "Pm", "share_of_atoms": 0.667, "formation_energy_eV_per_atom": -0.89, "structure_is_by_analogy": true}, {"formula": "ThPd", "space_group": "Pnma", "share_of_atoms": 0.333, "formation_energy_eV_per_atom": -0.765, "structure_is_from": "the Materials Project"}], "energy_above_that_mixture_meV_per_atom": -12}, "notes_on_the_results": {"notes": ["The relaxed crystal is itself among the listed phases, one from Alexandria.", "No lower state came from starting with parallel or opposed spins."]}, "run_times": {"relaxation_and_ground_state": ["The learned potential PET-MAD, first guess at the structure, which DFT may not use (4 atoms): 15 s on 4 vCPUs (Intel Xeon).", "Our DFT code, r²SCAN single point, 15 runs: from 5 s (4 atoms, 384 k-points, light settings) to 57 s (8 atoms, 192 k-points, spin-polarised, light settings) on 4 vCPUs, summing to 5.3 min.", "Our DFT code, r²SCAN relaxation, 2 runs (4 atoms, 6 steps): 14 s (420 k-points) and 83 s (2,160 k-points) on 4 vCPUs (Intel Xeon 6975P-C).", "Our DFT code, r²SCAN single point with band energies (4 atoms, 480 k-points, bands at 369 k-points): 10 s on 16 vCPUs (Intel Xeon).", "Our DFT code, r²SCAN single point with density of states (4 atoms, 1,755 k-points): 45 s on 4 vCPUs (Intel Xeon Platinum 8488C).", "Our DFT code, r²SCAN+SOC single point with density of states (4 atoms, 1,755 k-points): 18 s on 16 vCPUs (AMD EPYC).", "Together these used 39 vCPU-minutes."]}}